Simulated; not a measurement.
{"material": "amorphous Si₄₂Al₄₀Zr₁₈ oxide", "nominal_atomic_percent": {"Al": 14.29, "O": 64.29, "Si": 15.0, "Zr": 6.43}, "how_its_cells_were_made": "The learned potential PET-MAD-S 1.6 cooled 6 melts of about 98 atoms (starting temperature 3800 to 4300 K) at 83 to 95 K/ps, with its pressure corrected to DFT's, to 45% of their starting temperature, and then to 300 K in a few ps. VASP, in r²SCAN+rVV10 without spin, then relaxed each glass's atoms and volume at 0 K. Springs kept the hot anions from pairing. So fast a quench leaves more disorder than a real glass has, and the composition may really crystallise or unmix.", "cell": "Number 6 of 6. One cell's values scatter about the glass's.", "atoms_in_the_cell": {"Al": 14, "O": 63, "Si": 15, "Zr": 6}, "structure": {"method": "A learned potential's quench, last relaxed in r²SCAN+rVV10 by our DFT code.", "cubic_cell_side_angstrom": 10.767, "positions_angstrom": {"Al": [[2.51, 9.44, 7.75], [9.24, 0.07, 5.74], [4.15, 8.1, 10.1], [9.94, 9.27, 3.22], [2.75, 6.66, 5.68], [6.84, 8.64, 5.79], [6.16, 1.25, 1.12], [6.41, 4.52, 7.69], [4.32, 1.2, 6.99], [6.2, 0.4, 4.76], [3.1, 1.92, 4.38], [0.29, 7.17, 8.94], [7.47, 1.69, 7.35], [0.53, 1.21, 3.57]], "O": [[6.72, 8.63, 7.52], [3.52, 2.54, 6.13], [0.94, 6.07, 7.75], [3.38, 6.95, 0.45], [9.9, 2.39, 3.88], [10.2, 4.13, 8.81], [1.78, 6.51, 2.28], [7.71, 10.14, 5.38], [4.41, 5.12, 2.13], [6.15, 10.46, 2.34], [1.55, 0.29, 8.39], [3.44, 10.52, 6.68], [1.56, 2.81, 3.89], [0.55, 3.79, 6.46], [8.95, 2.34, 10.27], [8.73, 4.21, 4.88], [4.48, 0.78, 4.32], [5.2, 8.77, 0.65], [4.3, 3.53, 4.09], [6.01, 1.16, 6.54], [4.34, 0.47, 0.81], [1.34, 5.97, 4.79], [6.19, 2.09, 10.32], [0.76, 8.79, 8.45], [10.16, 10.66, 4.27], [8.4, 8.45, 3.2], [7.89, 0.57, 8.57], [4.87, 7.23, 8.83], [9.85, 9.44, 1.43], [10.01, 10.45, 7.22], [8.74, 1.78, 6.09], [10.05, 10.75, 9.97], [1.37, 2.03, 10.46], [7.73, 3.33, 8.12], [2.56, 8.26, 6.4], [0.51, 8.29, 3.71], [7.06, 6.05, 7.94], [9.4, 7.02, 9.23], [0.2, 0.94, 1.87], [7.21, 1.78, 4.07], [5.16, 4.02, 8.76], [1.78, 4.64, 0.51], [10.12, 5.83, 3.36], [5.9, 3.95, 6.15], [8.55, 6.89, 1.15], [3.65, 9.24, 2.63], [3.37, 9.44, 9.3], [1.55, 10.07, 0.33], [3.63, 7.36, 4.3], [6.29, 7.36, 2.51], [8.14, 4.89, 10.26], [5.63, 2.62, 2.03], [5.44, 9.41, 5.0], [3.66, 2.94, 10.63], [2.04, 0.41, 4.22], [4.22, 1.48, 8.72], [7.67, 0.16, 0.49], [6.67, 4.72, 3.27], [7.35, 7.07, 5.19], [3.59, 5.24, 6.17], [2.02, 3.9, 8.73], [0.89, 7.0, 10.54], [7.12, 7.57, 10.05]], "Si": [[0.75, 4.48, 7.9], [6.43, 7.41, 8.49], [8.39, 6.51, 10.34], [5.33, 3.96, 2.81], [4.36, 3.93, 5.72], [0.13, 10.3, 8.49], [1.91, 6.24, 0.67], [4.92, 2.72, 9.61], [8.77, 3.69, 9.38], [0.1, 10.54, 0.81], [2.13, 3.43, 10.28], [8.45, 2.61, 4.63], [8.47, 0.82, 10.01], [4.73, 9.96, 1.71], [0.71, 6.74, 3.49]], "Zr": [[7.9, 6.24, 3.58], [7.49, 8.68, 1.42], [2.77, 0.6, 10.15], [4.31, 7.05, 2.44], [3.44, 9.59, 4.77], [0.11, 4.13, 4.6]]}}, "density": {"method": "The volume that VASP's r²SCAN+rVV10 gave after the learned potential's quench.", "known_error": "It was 4% from the measured density (root mean square) in 45 oxide glasses and dense films.", "g_per_cm3": 3.13}, "thermal_conductivity": {"method": "Calculated by the harmonic theory of Allen and Feldman, in r²SCAN+rVV10 without spin, by our plane-wave PAW DFT code. That relaxed the cell's atoms again at its volume, to 0.003 eV/Å, and found its force constants by perturbation theory, at 500 eV and Γ. They were interpolated to 4×4×4 wavevectors, with the long-ranged forces of the Born charges. A mode's diffusivity sums its couplings to the others by the heat flux, and we gave that sum's delta function a Gaussian's standard deviation of 1.5 meV, which is four spacings of the lower half of the modes. The modes have Bose–Einstein statistics, and the structure is frozen at every temperature. Anharmonicity, the long free paths of sound waves, any electrons' heat and a film's interfaces are left out.", "known_error": "It usually reads low, and it failed its check on films. For about 55 bulk oxide glasses at room temperature, it gave a median 0.8 of the measured value, and 0.65 to 1.1 for eight in ten. About a quarter of those were measured as diffusivities, which we multiplied by our own heat capacities. For 19 oxide and nitride films the median was 0.8 too, but that range was 0.5 to 1.6, and it predicted the changes between one laboratory's films no better than assuming none. In–Zn and In–Ga–Zn oxides read 0.45 to 0.75, and no oxide of Hf or Zr could be checked. Other temperatures are nearly unchecked, and the cold values can be much lower still, as Si₃N₄'s was at 100 K.", "at_300_k_w_per_m_k": 0.954, "along_x_y_and_z_at_300_k_w_per_m_k": [0.977, 0.991, 0.895], "by_temperature_w_per_m_k": {"100 K": 0.443, "150 K": 0.638, "200 K": 0.778, "250 K": 0.879, "300 K": 0.954, "400 K": 1.05, "500 K": 1.11, "600 K": 1.15}}, "dielectric_response": {"method": "Perturbation theory in r²SCAN+rVV10 by our DFT code, on a shifted 2×2×2 mesh, with the ions' part from the harmonic modes at Γ. One soft mode can dominate that part in a cell.", "known_error": "These weren't themselves checked against measurements. In 356 oxide cells both constants were a median 2% above those of a method in VASP, whose static constant erred by about 25% against measured oxides. That one was 1.6 to 1.8 times too high for five of nine films with much La or Zr, and only 0.4 to 0.6 of the four highest measured constants, those of Nb₂O₅, SrTa₂O₆, LaLuO₃ and a bismuth borate.", "electronic_dielectric_constant": 2.78, "static_dielectric_constant": 7.5, "mean_born_charges_e": {"Al": 2.83, "O": -1.82, "Si": 3.23, "Zr": 4.42}}, "run_times": ["r²SCAN+rVV10 relaxation, perturbation theory with a field and Allen–Feldman sums in our DFT code (98 atoms): 356 s on 16 vCPUs (AMD EPYC)."]}